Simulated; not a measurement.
{"formula": "Hf2ZnIn", "space_group": "P4/mmm", "property": "Bader charges", "method": {"name": "r²SCAN, with Bader's analysis of the density", "program": "our DFT code", "known_error": "In our tests on over 100 crystals, our DFT code's and VASP's mean charges of an element differed by 0.01 e in the median, and by about 0.3 e at most, in perchlorates, where our DFT code's match a calculation with all the electrons."}, "notes": ["A Bader charge is not an oxidation state: in a salt it's usually smaller, and in an alloy it also counts how the atoms share the space.", "Our own script averages the atoms' charges, and gives any maximum of the density on a bond between two like atoms of a non-metal or metalloid to those atoms.", "Electrons between the atoms, as in an electride, count as an atom's unless the density has a maximum there.", "The values leave out spin–orbit coupling."], "values": {"mean_charges_e": {"Hf": 0.89, "Zn": -1.01, "In": -0.78}, "mean_basin_volumes_Å3": {"Hf": 17.6, "Zn": 18.8, "In": 24.1}}, "structure": {"cell": {"a": 3.052, "c": 8.378}, "sites": [["Hf", "2g", 0, 0, 0.2266], ["Zn", "1c", 0.5, 0.5, 0], ["In", "1d", 0.5, 0.5, 0.5]], "relaxed_in": "r²SCAN", "starting_structure": "a calculated one from the Alexandria database"}, "ground_state": {"method": "r²SCAN", "program": "our DFT code", "energy_above_hull_meV_per_atom": 51, "magnetic_order": "none"}, "run_times": {"this_property": ["Our DFT code, r²SCAN single point with Bader charges (4 atoms, 2,704 k-points): 24 s on 4 vCPUs (AMD EPYC)."]}}